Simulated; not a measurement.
{"formula": "LiScSi2O6", "space_group": "C2/c", "property": "Bader charges", "method": {"name": "r²SCAN, with Bader's analysis of the density", "program": "our DFT code", "known_error": "In our tests on over 100 crystals, our DFT code's and VASP's mean charges of an element differed by 0.01 e in the median, and by about 0.3 e at most, in perchlorates, where our DFT code's match a calculation with all the electrons."}, "notes": ["Sites are numbered by element in the order of the structure's list, and are given only where an element's atoms differ by 0.05 e or more.", "A Bader charge is not an oxidation state: in a salt it's usually smaller, and in an alloy it also counts how the atoms share the space.", "Our own script averages the atoms' charges, and gives any maximum of the density on a bond between two like atoms of a non-metal or metalloid to those atoms.", "The remaining notes are on the crystal's structure and ground state.", "The gap in r²SCAN is typically 20 to 30% too narrow, by our tests."], "structure": {"cell": {"a": 9.783, "b": 8.986, "c": 5.359, "beta": 110.36}, "sites": [["Li", "4e", 0, 0.2545, 0.25], ["Sc", "4e", 0, 0.6065, 0.25], ["Si", "8f", 0.2002, 0.0866, 0.7225], ["O", "8f", 0.1212, 0.4159, 0.1583], ["O", "8f", 0.1279, 0.2483, 0.6499], ["O", "8f", 0.1455, 0.0102, 0.948]], "relaxed_in": "r²SCAN", "starting_structure": "a measured one from the Crystallography Open Database"}, "values": {"mean_charges_e": {"Li": 0.91, "Sc": 2.15, "Si": 3.34, "O": -1.62}, "charges_of_unlike_sites_e": {"O1": -1.59, "O2": -1.58, "O3": -1.7}, "mean_basin_volumes_Å3": {"Li": 3.5, "Sc": 8.3, "Si": 2.7, "O": 15.5}}, "ground_state": {"method": "r²SCAN", "program": "our DFT code", "energy_above_hull_meV_per_atom": 0, "magnetic_order": "none"}, "run_times": {"this_property": ["Our DFT code, r²SCAN single point with Bader charges (20 atoms, 175 k-points): 12 s on 16 vCPUs (AMD EPYC)."]}}